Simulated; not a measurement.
{"formula": "AuBi3", "space_group": "P2_1/m", "property": "relaxed structure and formation energy", "method": {"name": "r²SCAN+rVV10", "program": "our DFT code", "known_error": "On layered crystals in our tests, it missed measured formation enthalpies by 0.08 eV per atom and volumes by 1.9% on average. Its competing phases and elements may have used any of our builds. Put on one zero, their energies agreed within 0.13 meV per atom in nine of ten, but about one magnetic run in fifty ended in another state."}, "notes": ["A learned potential took the relaxation's first steps, and DFT finished it. No distortion of lower symmetry was looked for, except any that an order of spins or orbitals brings, so the crystal may be unstable against one.", "The hull is built from a list of measured and predicted phases of these elements, in the same method. Most of those were relaxed by a learned potential and then loosely by DFT, which in a few left the potential's cell as it was.", "In our tests the cohesive energies of 22 transition metals missed by 0.4 eV per atom on average, and a compound carries its elements' errors in proportion.", "Without spin–orbit coupling, which lowers free atoms of Tl, Pb, Bi and Po, the cohesive energy is too high.", "The states at the Fermi level are averaged over about 0.1 eV.", "A label such as Bi1 counts that element's sites, in the structure's order.", "The formation energy is relative to fcc Au and rhombohedral Bi."], "values": {"formation_energy_eV_per_atom": 0.069, "energy_above_hull_meV_per_atom": 71, "cohesive_energy_eV_per_atom": 2.79, "band_gap_eV": 0.0, "states_at_fermi_level_per_eV_per_atom": 0.42, "unenhanced_sommerfeld_coefficient_mJ_per_K2_per_mol_of_atoms": 0.99, "density_g_per_cm3": 12.0, "volume_Å3_per_atom": 28.51, "magnetic_order": "none", "formation_energy_with_spin_orbit_eV_per_atom": 0.079, "band_gap_with_spin_orbit_eV": 0.0, "states_at_fermi_level_with_spin_orbit_per_eV_per_atom": 0.49, "dimensions_of_bonding": 2, "is_polar": false, "nearest_neighbours_Å": {"Au–Bi": 2.87}, "neighbours": {"Au": "7 Bi at 2.87 to 3.07 Å", "Bi1": "2 Au at 3.07 Å and 6 Bi at 3.18 to 3.52 Å", "Bi2": "3 Au (1 at 2.87 and 2 at 2.89 Å) and 3 Bi (2 at 3.42 and 1 at 3.52 Å)", "Bi3": "2 Au at 2.95 Å and 3 Bi (1 at 3.18 and 2 at 3.37 Å)"}, "lowest_mixture_of_other_formulas": [{"formula": "AuBi2", "space_group": "Pa-3", "share_of_atoms": 0.75, "formation_energy_eV_per_atom": -0.003, "structure_is_by_analogy": true}, {"formula": "Bi", "share_of_atoms": 0.25}], "energy_above_that_mixture_meV_per_atom": 71}, "structure": {"cell": {"a": 6.677, "b": 4.031, "c": 8.711, "beta": 103.38}, "sites": [["Au", "2e", 0.2343, 0.25, 0.1826], ["Bi", "2e", 0.4165, 0.25, 0.7039], ["Bi", "2e", 0.7968, 0.25, 0.06], ["Bi", "2e", 0.8337, 0.25, 0.5876]], "relaxed_in": "r²SCAN+rVV10", "before_relaxation": {"source": "a calculated one from the Alexandria database", "space_group": "P2_1/m", "cell": {"a": 6.553, "b": 4.067, "c": 9.071, "beta": 102.85}, "sites": [["Au", "2e", 0.2455, 0.25, 0.1828], ["Bi", "2e", 0.3995, 0.25, 0.6975], ["Bi", "2e", 0.7951, 0.25, 0.0558], ["Bi", "2e", 0.8382, 0.25, 0.5914]]}}, "notes_on_the_results": {"notes": ["The values with spin–orbit coupling rest on a further run, with no atom moved. All the others leave it out. In our tests on six compounds, our DFT code and VASP differed by 0.01 eV per atom on average in the coupling's effect on the formation energy. The coupling's change in the states at the Fermi level is only rough, above all near a band's edge, since its tetrahedra aren't corrected for the bands' curvature.", "The strongest bonds, judged by their lengths, form layers, and the shortest contact between those is Bi–Bi at 3.42 Å.", "Learned potentials relaxed some other structures of this formula and put them higher, and DFT didn't calculate them, so one may still be lower. The nearest are in space groups Pm, Pmm2 and I4/mmm, and are estimated to lie about 20, 30 and 165 meV per atom higher.", "The relaxed crystal is itself among the listed phases, one from Alexandria.", "No moments survive from a start with parallel spins."]}, "run_times": {"relaxation_and_ground_state": ["The learned potential PET-MAD, first guess at the structure, which DFT may not use (8 atoms): 18 s on 4 vCPUs (AMD EPYC).", "Our DFT code, r²SCAN+rVV10 single point, 2 runs (8 atoms): 14 s (48 k-points, spin-polarised) and 14 s (144 k-points, light settings) on 4 vCPUs (AMD EPYC).", "Our DFT code, r²SCAN+rVV10 single point (8 atoms, 144 k-points, spin-polarised, light settings): 5 s on 16 vCPUs (AMD EPYC).", "Our DFT code, r²SCAN+rVV10 relaxation, 2 runs (8 atoms): 21 s (180 k-points, 11 steps) and 44 s (400 k-points, 10 steps) on 16 vCPUs (AMD EPYC).", "Our DFT code, r²SCAN+rVV10 single point with band energies (8 atoms, 200 k-points, bands at 276 k-points): 14 s on 16 vCPUs (AMD EPYC).", "Our DFT code, r²SCAN+rVV10 single point with density of states (8 atoms, 80 k-points, 640-point k-mesh for the density of states): 10 s on 16 vCPUs (AMD EPYC).", "Our DFT code, r²SCAN+rVV10+SOC single point with density of states (8 atoms, 80 k-points, 640-point k-mesh for the density of states): 36 s on 16 vCPUs (AMD EPYC).", "Together these used 38 vCPU-minutes."]}}